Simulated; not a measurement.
{"formula": "La2Bi4O9", "space_group": "C2", "property": "Bader charges", "method": {"name": "r²SCAN, with Bader's analysis of the density", "program": "our DFT code", "known_error": "In our tests on over 100 crystals, our DFT code's and VASP's mean charges of an element differed by 0.01 e in the median, and by about 0.3 e at most, in perchlorates, where our DFT code's match a calculation with all the electrons."}, "notes": ["Sites are numbered by element in the order of the structure's list, and are given only where an element's atoms differ by 0.05 e or more.", "A Bader charge is not an oxidation state: in a salt it's usually smaller, and in an alloy it also counts how the atoms share the space.", "Our own script averages the atoms' charges, and gives any maximum of the density on a bond between two like atoms of a non-metal or metalloid to those atoms.", "The values leave out spin–orbit coupling.", "The remaining notes are on the crystal's structure and ground state.", "The gap in r²SCAN is typically 20 to 30% too narrow, by our tests."], "values": {"mean_charges_e": {"La": 2.2, "Bi": 1.82, "O": -1.3}, "charges_of_unlike_sites_e": {"O1": -1.27, "O2": -1.3, "O3": -1.27, "O4": -1.32, "O5": -1.31}, "mean_basin_volumes_Å3": {"La": 18.1, "Bi": 21.1, "O": 14.7}}, "structure": {"cell": {"a": 18.259, "b": 4.041, "c": 6.92, "beta": 97.52}, "sites": [["La", "4c", 0.2437, 0, 0.751], ["Bi", "4c", 0.0774, 0.5328, 0.8745], ["Bi", "4c", 0.0857, 0.997, 0.347], ["O", "2a", 0, 0.9271, 0], ["O", "4c", 0.1024, 0.9452, 0.6813], ["O", "4c", 0.1066, 0.5106, 0.2102], ["O", "4c", 0.1959, 0.4992, 0.9106], ["O", "4c", 0.2016, 0.0071, 0.3874]], "relaxed_in": "r²SCAN", "starting_structure": "a calculated one from the Alexandria database"}, "ground_state": {"method": "r²SCAN", "program": "our DFT code", "energy_above_hull_meV_per_atom": 58, "magnetic_order": "none"}, "run_times": {"this_property": ["Our DFT code, r²SCAN single point with Bader charges (15 atoms, 162 k-points): 15 s on 16 vCPUs (AMD EPYC)."]}}